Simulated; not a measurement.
{"what": "Modifying a surface, as before an etch: added H, on bare Al(100)", "coverage": "12 H atoms in the cell, which is 9.4 per nm², or 3/4 for each (1×1) cell of the unreconstructed face", "series": "The coverage changes, through 1, 4, 8, 12, 16, 24 and 32 in the cell.", "method": "Plane-wave PAW DFT in our DFT code, with a smooth cutoff centred on 570 eV, a Γ-centred 3×3 mesh, a dipole correction, and Gaussian smearing of 0.2 eV, extrapolated to zero. Slabs and gases were relaxed in r²SCAN+rVV10. RPBE and rev-vdW-DF2 are single points on the r²SCAN+rVV10 structures and lattice, and of those only rev-vdW-DF2 has dispersion. The cell keeps the untreated lattice, so a modified layer can be strained. Energies have no zero-point, thermal or spin–orbit terms, and none is a barrier. Each slab's energy had a search for lower electronic states, spin-polarised ones included. Each gas is the lowest of a few shapes, in each functional's own lowest spin, which needn't be the measured ground state.", "starting_surface": "Al₈₀, over 127.3 Å². The slab was cut from the bulk crystal, with 5 atomic layers. The lowest 2 are held at the bulk's places.", "search": "Basin hopping with short anneals, on the learned potentials PET-MAD-XS and PET-MAD-S (1.6), which have no spin, tried 25,394 structures, with the added atoms on the surface, in its bonds and beneath it. The lowest structures with other added elements were also tried here, first on a learned potential. The surface's own atoms could move, but none was added or lost. A structure didn't count if a molecule had come off (but for a hydride that hydrogen bonds hold), if two like added atoms had bonded, if one lay among the held atoms, or if it stood over 6 Å above the starting top. DFT calculated 16 of them and relaxed 10, with PET-MAD-S choosing the optimiser's steps. DFT ranked them without spin, apart from the few that had a search for lower states. The lowest in this cell needn't be the real surface's form, nor one that it can reach.", "known_errors": "This kind's check against measurements passed for structures, and missed for energies and levels. In r²SCAN+rVV10, 25 bond lengths of adatoms on metals, Si and Ge were off by a mean 1.3% (0.03 Å), and the commonest site was right in all 30 layers, though for I on Ni(100) the lowest structure was a rebuilt one, and not the measured overlayer. It overbound H, O, Cl and I on metals by a mean 12% of the bond to the free atom (0.41 eV in 14 cases, against a mark of 8%), and by 28% in the four with a halogen. On those 14, rev-vdW-DF2 erred by 12% and RPBE by 5%. They take the lowest calculated coverage, which can be below the measured one. In r²SCAN+rVV10, eight changes of a work function, ionisation energy or electron affinity were off by a mean 38% (0.51 eV, against a mark of 25%), and 11 of 12 measured signs were right. The largest error was 87% (2.6 eV), for O on diamond, where the search found a rebuilt layer that the real surface needn't have. Against nine measured enthalpies of reactions among main-group gases, the bare electronic energies were off by a mean 2% (0.16 eV) in r²SCAN+rVV10, 8% in RPBE, 5% in rev-vdW-DF2 and 2% in HSE06. Against four of tungsten's fluorides, which also lack spin–orbit coupling, r²SCAN+rVV10 overbound by a mean 7% (0.9 eV). Removal energies haven't been checked against measurements, and aren't etch rates. They can jump by several eV between coverages, with how well the hole heals. Of about 1,600 whose remaining atoms another calculation also reached, a fifth were over 10% lower with the rest in its lowest known form. RPBE's removal energies can be far below the others'. In one test each on Si, TiN and HfO₂, relaxing the slabs in RPBE at its own volume raised them by 1, 5 and 19% (up to 0.65 eV), which closed under a fifth of that difference. A second search, twice as hard and from another seed, ended over 0.05 eV a cell above or below the first in 3 of 78 plain overlayers, and in 33 of 76 rebuilt layers. Those 33 differed by a median 3% of the mean reaction energy (0.04 eV), and four by over 10%. On the same structures and one k-point, VASP differed from our DFT code by a mean 0.7% in both 173 reaction energies (0.01 eV) and 100 removal energies (0.03 eV).", "lowest_structure_in_r²SCAN+rVV10": "The added atoms lie on the surface, and break none of its back bonds.", "reaction_energies_eV (negative is downhill)": [{"reaction": "1/2 H₂(g) → H(surface)", "mean_from_the_starting_surface": {"r²SCAN+rVV10": -0.05, "RPBE": 0.14, "rev-vdW-DF2": 0.02}, "methods_on_its_sign": "they disagree", "mean_from_8_to_12_in_the_cell": {"r²SCAN+rVV10": -0.08, "RPBE": 0.12, "rev-vdW-DF2": 0.0}}, {"reaction": "H(g) → H(surface)", "mean_from_the_starting_surface": {"r²SCAN+rVV10": -2.39, "RPBE": -2.15, "rev-vdW-DF2": -2.41}, "methods_on_its_sign": "they agree"}], "taking_off_an_atom": {"about": "The energy to take one atom of the surface into the gas, alone or with ligands from within 5 Å. PET-MAD-S ranked up to 12 unlike atoms that have enough within that reach, mostly with only their own and the nearest others, and DFT relaxed what the easiest of those left behind. That had no further search, so each value is an upper bound on its reaction's energy in this cell. A lone atom was taken from a modified site. Bonds and moves are net changes, since a like atom can drop into the hole. Only these products were tried.", "from_this_surface": [{"leaves_as": "Al(g)", "its_unpaired_electrons_in_r²SCAN+rVV10": 1, "energy_eV": {"r²SCAN+rVV10": 4.5, "RPBE": 3.71, "rev-vdW-DF2": 3.92}, "methods_on_the_sign": "they agree", "bonds_cut": {"Al–Al": 8, "Al–H": 2}, "atoms_tried": 4, "largest_move_of_the_rest_Å": 0.26}, {"leaves_as": "AlH₃(g)", "its_unpaired_electrons_in_r²SCAN+rVV10": 0, "energy_eV": {"r²SCAN+rVV10": 2.14, "RPBE": 1.14, "rev-vdW-DF2": 1.62}, "methods_on_the_sign": "they agree", "bonds_cut": {"Al–Al": 8, "Al–H": 6}, "its_ligands": "It had none of its 3 ligands, and took 3 from other atoms.", "atoms_tried": 6, "largest_move_of_the_rest_Å": 0.25}], "from_the_starting_surface": [{"leaves_as": "Al(g)", "its_unpaired_electrons_in_r²SCAN+rVV10": 1, "energy_eV": {"r²SCAN+rVV10": 4.15, "RPBE": 3.53, "rev-vdW-DF2": 3.69}, "methods_on_the_sign": "they agree", "bonds_cut": {"Al–Al": 8}, "atoms_tried": 1, "largest_move_of_the_rest_Å": 0.09}]}, "the_modified_layer": {"about": "All in r²SCAN+rVV10, as means over each group. For the surface's own atoms, two numbers are the values before and after the modification. Bonds are judged by distance. A back bond joins two of the starting surface's atoms, other than H and terminal groups, and counts as broken once it's 25% longer or another atom has gone into it. ICOHP (more negative for a stronger covalent bond, and not a bond energy) and the bond order ICOBI come from our DFT code's own, still provisional projection, and compare only between bonds of the same elements. Bader's charges are left out where their basins are in doubt. Löwdin's depend on the projection, and show only trends.", "added_atoms": [{"atoms": "12 H, bonded to 2 Al", "height_over_those_Å": 1.02, "Bader_charge_e": -0.85, "Löwdin_charge_e": -0.13, "H–Al": {"length_Å": 1.746, "range_Å": [1.7, 1.79], "ICOHP_eV": -3.19, "ICOBI": 0.4}}], "lowest_and_highest_added_atom_over_the_starting_top_Å": [1.01, 1.05], "mean_distance_to_the_nearest_like_added_atom_Å": {"H": 2.37}, "the_surface's_atoms": [{"atoms": "8 Al, bonded to 2 H of the added atoms", "rise_Å": -0.06, "Bader_charge_e": [0.0, 1.02], "change_of_Löwdin_charge_e": 0.22, "back_bonds_an_atom": {"before": 8.0, "kept": 8.0}, "kept_back_bonds": {"to": "Al", "length_Å": [2.839, 2.831], "ICOHP_eV": [-2.06, -1.73], "ICOBI": [0.32, 0.251]}}, {"atoms": "2 Al, bonded to 4 H of the added atoms", "rise_Å": 0.19, "Bader_charge_e": [0.0, 1.69], "change_of_Löwdin_charge_e": 0.46, "back_bonds_an_atom": {"before": 8.0, "kept": 8.0}, "kept_back_bonds": {"to": "Al", "length_Å": [2.839, 2.923], "ICOHP_eV": [-2.06, -1.21], "ICOBI": [0.32, 0.184]}}], "broken_back_bonds_in_the_cell": 0}, "levels_eV": {"work_function_before_and_after": {"r²SCAN+rVV10": [4.42, 4.29], "RPBE": [4.24, 4.13], "rev-vdW-DF2": [4.44, 4.36]}, "its_change": {"r²SCAN+rVV10": -0.13, "RPBE": -0.1, "rev-vdW-DF2": -0.08}}, "other_structures": {"others_that_r²SCAN+rVV10_relaxed_to_within_0.01_to_0.2_eV_a_cell": 5, "some_with_other_sites_or_bonds (which needn't be the next lowest)": [{"r²SCAN+rVV10_energy_above_this_one_eV_a_cell": 0.19, "added_atoms": "11 H bonded to 2 Al; 1 H bonded to 1 Al. Broken bonds of the surface's own: 8."}]}, "structure": {"about": "Relaxed in r²SCAN+rVV10, in Cartesian Å, and without its 48 deepest atoms.", "cell": [[11.281, 0.0, 0.0], [0.0, 11.281, 0.0], [0.0, 0.0, 27.0]], "added": ["H 8.30 1.41 11.11", "H 8.30 7.05 11.11", "H 0.16 1.41 11.11", "H 0.16 7.05 11.11", "H 9.87 2.96 11.10", "H 9.87 8.60 11.10", "H 9.87 11.14 11.10", "H 9.87 5.50 11.10", "H 5.62 1.41 11.07", "H 5.62 7.05 11.07", "H 2.84 1.41 11.07", "H 2.84 7.05 11.07"], "others": ["Al 9.87 7.05 10.25", "Al 9.87 1.41 10.25", "Al 4.23 7.05 10.01", "Al 4.23 1.41 10.01", "Al 7.02 1.41 9.99", "Al 7.02 7.05 9.99", "Al 1.44 7.05 9.99", "Al 1.44 1.41 9.99", "Al 9.87 9.87 9.96", "Al 9.87 4.23 9.96", "Al 4.23 9.87 9.94", "Al 4.23 4.23 9.94", "Al 6.99 9.87 9.91", "Al 6.99 4.23 9.91", "Al 1.47 9.87 9.91", "Al 1.47 4.23 9.91", "Al 8.47 5.65 7.99", "Al 8.47 8.45 7.99", "Al 8.47 0.01 7.99", "Al 8.47 2.81 7.99", "Al 11.27 5.65 7.99", "Al 11.27 0.01 7.99", "Al 11.27 8.45 7.99", "Al 11.27 2.81 7.99", "Al 5.63 8.46 7.96", "Al 5.63 5.64 7.96", "Al 5.63 0.00 7.96", "Al 5.63 2.82 7.96", "Al 2.83 5.64 7.96", "Al 2.83 0.00 7.96", "Al 2.83 8.46 7.96", "Al 2.83 2.82 7.96"]}, "run_times": ["r²SCAN+rVV10 relaxation of the starting surface in our DFT code, with other functionals' single points (80 atoms): 483 s on 16 vCPUs (AMD EPYC).", "r²SCAN+rVV10 relaxations of a gas in our DFT code, with other functionals' single points, 4 runs (1 to 4 atoms): 29 to 1,029 s each on 8 vCPUs (AMD EPYC).", "relaxations with the treatment undone, on the learned potential PET-MAD-S (1.6): 37 s on 32 vCPUs (AMD EPYC 9755).", "r²SCAN+rVV10 relaxations of the surfaces that products leave behind, in our DFT code, with other functionals' single points, 2 runs (79 to 88 atoms): 446 to 1,860 s each on 32 vCPUs (AMD EPYC 9755, Intel Xeon).", "basin hopping on the learned potentials PET-MAD-XS and PET-MAD-S (1.6), 2 runs (92 atoms): 1,989 to 2,009 s each on 16 vCPUs (AMD EPYC).", "r²SCAN+rVV10 relaxations of a coverage's candidates in our DFT code, with other functionals' single points (92 atoms): 2,416 s on 32 vCPUs (Intel Xeon).", "relaxations with a learned potential, and not DFT (92 atoms): 2 s on one shared H100."]}